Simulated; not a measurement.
{"material": "amorphous SiO₂/largely crystalline HfO₂ with an oxide layer of 75% Ga and 25% C", "family": "dipole layers between amorphous silica and largely crystalline hafnia", "design": {"dopant": "C", "codopant": "Ga", "share": 75}, "added_cations_1e14_per_cm2": {"C": 1.81, "Ga": 5.44}, "method": "Learned potentials made this structure. NEP89 quenched the two films, and PET-MAD relaxed them, and then, with every mass set to 25 u, melted the middle of the stack at 5000 K, held it at 3200 K for 4.5 ps, cooled it to 1400 K in 9 ps and then to 100 K, and relaxed it. r²SCAN at 500 eV (PAW, Γ point, dipole correction) then relaxed it for up to 12 steps, towards 0.12 eV/Å. Atoms tagged 0 stayed where the potentials put them, and those tagged 2 moved as one body. The undoped stacks' and crystalline oxides' values were calculated beforehand in the DFT code, with the same PAW files. A threshold shift is the vacuum step of a blank, which is the same stack with a layer of HfO₂, less this stack's. In trials with C alone, no chain of bonds joined the silica to the hafnia in 12 of 16 cells. The shift of such a cell is that of two separate faces with the oxide between them, and not of a bonded gate stack. About half of the carbon was free CO₂.", "check_against_measurements": "This method missed its check: for six elements, differences between mean shifts were 0.32 V off, where 0.25 was allowed and predicting no change gives 0.44. That supports a large change's direction, and not its size. The other quantities are unchecked. No measured shift was compared for C. No measured shift was compared for Ga.", "limits": "There is no silicon channel, gate metal or fixed charge, and the layer was put at the interface by hand. The potentials have no explicit long-range electrostatics. PET-MAD's energies favour large dipoles more than r²SCAN's do, so it probably exaggerates differences between layers. The slab's free faces can set its gap. The melt's height is fixed by an assumed volume for each oxide, which the added thickness mostly repeats.", "note": "This is one small glass. Its step scatters from glass to glass by 0.6 to 1.2 V, depending on the layer, so only the mean of many is a prediction. A state's shares are as the DFT code divides it among the atoms, and another division would give other shares.", "zero_of_the_shifts": "The blank only adds HfO₂ to HfO₂, which should shift nothing, yet its vacuum step lies 0.26 ± 0.05 V from that of the stack with no layer, for an unknown cause. So the zero of these shifts is unsure by about that much, and those from the blank were mostly more negative than the measured ones.", "threshold_shift_of_all_cells_V": {"mean": 0.051, "standard_error": 0.082, "cells": 126, "mean_from_the_stack_with_no_layer": 0.314}, "r2SCAN": {"vacuum_step_hafnia_less_silica_eV": -1.933, "slab_gap_eV": 4.05, "highest_filled_state_shares": {"O": 0.94, "Si": 0.0, "Hf": 0.01, "C": 0.0, "Ga": 0.05}, "lowest_empty_state_shares": {"O": 0.54, "Si": 0.02, "Hf": 0.2, "C": 0.01, "Ga": 0.23}, "threshold_shift_V": 0.644, "largest_force_left_eV_per_angstrom": 0.163, "dopants": {"C": {"effective_coordination_number": 2.49, "oxygen_bond_angstrom": 1.222, "share_of_its_oxygens_on_Si": 0.0, "share_of_its_oxygens_on_Hf": 0.2}, "Ga": {"effective_coordination_number": 4.0, "oxygen_bond_angstrom": 1.864, "share_of_its_oxygens_on_Si": 0.21, "share_of_its_oxygens_on_Hf": 0.58}}, "Si_O_Si_bridges": 46, "oxygens_on_one_Si": 4, "O_O_bonds": 0}, "structure_from_the_learned_potentials": {"cell_angstrom": [10.5, 10.5, 29.0], "elements": "O O O Si O Si Si Si Si O O O Si O O Si O O Si O Si O O Si O Si O Si O Si O O O O O Si O O Si O Si O O O O O O Si O O O O O O O Si O Si Si Si Si O Si O O O O O Si O O O O Hf O Hf Hf O O O O O O O O O Hf Hf O O O Hf O Hf O O O O Hf O Hf O O O Hf O Hf Hf O O O O Hf Hf Hf O Hf Hf O Hf O O O Hf Hf Hf O O O Hf O Hf O O O O O O O O Hf O O O C O O Ga O Ga O Ga O O Ga Ga O O Ga O C O O O O", "tags": "101001111001011111000011000010001111110101010010000100011110101101010100221221221222211121211122222122112111212212211112111122121221112121111222111111111111111111111", "positions_angstrom": [[2.46, 5.179, 10.471], [8.64, 5.703, 7.535], [2.334, 9.822, 9.108], [5.654, 4.928, 6.726], [6.681, 10.021, 8.835], [6.112, 1.004, 9.095], [0.306, 6.032, 13.958], [2.333, 6.491, 11.472], [1.38, 4.732, 9.312], [6.353, 4.644, 8.172], [8.553, 8.902, 7.417], [8.429, 3.222, 11.932], [1.719, 0.686, 8.516], [8.468, 0.656, 12.014], [8.869, 5.986, 11.616], [9.466, 10.042, 11.377], [4.791, 0.817, 10.003], [0.524, 10.413, 11.701], [2.967, 1.622, 5.947], [2.766, 3.223, 5.636], [8.082, 9.222, 8.914], [2.188, 3.916, 8.005], [7.945, 7.779, 9.678], [1.602, 1.157, 11.493], [8.873, 7.211, 5.388], [7.969, 4.474, 8.382], [9.904, 9.843, 5.376], [2.728, 4.519, 6.59], [1.134, 6.22, 12.531], [0.227, 0.651, 5.917], [0.451, 7.987, 6.758], [4.494, 1.259, 5.454], [4.294, 3.034, 18.079], [9.21, 10.052, 9.755], [7.994, 4.503, 9.919], [2.887, 8.342, 9.348], [1.494, 1.558, 9.887], [6.447, 7.342, 11.691], [8.563, 2.838, 5.994], [3.162, 0.832, 11.965], [8.208, 5.837, 5.964], [7.202, 1.86, 9.955], [2.876, 1.287, 7.541], [5.978, 1.529, 12.201], [8.455, 3.114, 7.608], [5.592, 3.574, 5.86], [1.428, 6.546, 15.017], [9.53, 8.482, 6.204], [0.432, 0.506, 7.533], [6.58, 5.996, 5.917], [1.726, 0.815, 5.255], [1.919, 7.734, 10.509], [4.114, 5.325, 6.851], [0.811, 6.047, 8.544], [7.326, 1.817, 5.579], [8.05, 7.382, 11.266], [5.016, 9.509, 12.049], [4.737, 0.561, 11.606], [4.953, 7.978, 11.445], [1.43, 6.865, 7.292], [7.503, 1.875, 11.566], [1.761, 5.754, 6.141], [9.112, 4.461, 11.038], [0.051, 4.213, 10.228], [8.563, 4.352, 5.309], [3.794, 6.979, 12.107], [5.712, 1.647, 7.693], [4.423, 8.181, 9.894], [5.797, 2.002, 6.122], [8.953, 8.588, 11.923], [2.737, 7.598, 7.922], [9.898, 2.016, 5.613], [8.318, 3.083, 21.932], [9.792, 10.082, 23.316], [6.961, 8.357, 20.079], [9.793, 3.082, 23.316], [1.954, 8.332, 22.213], [5.516, 2.108, 15.243], [0.588, 4.83, 23.684], [3.067, 6.582, 21.928], [1.441, 0.114, 17.836], [5.788, 6.584, 21.735], [8.646, 1.334, 23.745], [3.395, 4.832, 23.742], [8.316, 6.585, 21.932], [3.036, 4.006, 14.144], [5.649, 3.09, 19.63], [3.19, 8.214, 18.364], [0.587, 8.333, 23.687], [3.491, 1.314, 16.043], [5.787, 10.082, 21.735], [5.576, 10.081, 19.636], [6.711, 7.324, 15.767], [0.418, 6.602, 19.588], [0.541, 3.082, 21.728], [5.836, 1.332, 23.691], [3.07, 3.082, 21.928], [8.647, 8.334, 23.745], [4.541, 3.081, 23.318], [9.753, 2.773, 17.878], [7.205, 1.334, 22.22], [3.394, 1.333, 23.742], [1.85, 6.571, 18.168], [9.392, 6.747, 14.199], [7.206, 4.833, 22.218], [6.936, 10.096, 18.1], [5.753, 6.498, 19.647], [0.316, 10.151, 19.581], [0.538, 10.081, 21.729], [6.958, 4.774, 20.127], [0.539, 6.583, 21.73], [8.648, 4.835, 23.744], [8.195, 8.395, 18.302], [7.203, 8.334, 22.222], [1.957, 4.831, 22.213], [4.447, 1.35, 19.962], [3.031, 4.76, 18.37], [3.058, 1.413, 18.506], [1.656, 4.857, 20.078], [4.538, 10.082, 23.319], [1.747, 8.492, 19.91], [6.936, 1.311, 20.038], [0.651, 2.229, 15.468], [0.101, 0.451, 16.302], [1.955, 1.333, 22.212], [9.792, 6.583, 23.316], [4.496, 6.516, 17.867], [5.836, 4.832, 23.689], [0.844, 9.591, 15.14], [4.539, 6.581, 23.319], [5.791, 3.082, 21.734], [8.204, 1.355, 18.305], [1.808, 3.101, 18.252], [4.437, 4.866, 19.824], [3.394, 8.332, 23.741], [4.505, 8.194, 19.824], [0.587, 1.333, 23.684], [9.706, 8.286, 19.677], [9.629, 1.325, 19.845], [1.698, 1.295, 20.086], [0.311, 3.116, 19.572], [3.066, 10.083, 21.929], [8.316, 10.083, 21.932], [5.835, 8.332, 23.694], [3.437, 4.742, 15.134], [3.5, 8.191, 16.203], [7.129, 3.13, 18.184], [5.003, 6.904, 16.054], [4.016, 10.084, 18.226], [8.418, 6.565, 15.731], [1.16, 2.376, 12.425], [1.881, 8.188, 15.38], [2.926, 4.609, 16.279], [9.482, 10.141, 17.902], [9.532, 3.2, 16.018], [8.102, 4.773, 18.302], [7.276, 6.487, 18.317], [8.568, 4.756, 16.409], [1.358, 3.159, 14.011], [9.706, 4.983, 19.293], [4.513, 1.719, 15.639], [9.37, 7.454, 17.047], [0.053, 4.429, 14.239], [4.406, 5.555, 14.895], [8.743, 1.42, 16.117]]}, "structure_after_r2SCAN": {"cell_angstrom": [10.5, 10.5, 29.0], "elements": "O O O Si O Si Si Si Si O O O Si O O Si O O Si O Si O O Si O Si O Si O Si O O O O O Si O O Si O Si O O O O O O Si O O O O O O O Si O Si Si Si Si O Si O O O O O Si O O O O Hf O Hf Hf O O O O O O O O O Hf Hf O O O Hf O Hf O O O O Hf O Hf O O O Hf O Hf Hf O O O O Hf Hf Hf O Hf Hf O Hf O O O Hf Hf Hf O O O Hf O Hf O O O O O O O O Hf O O O C O O Ga O Ga O Ga O O Ga Ga O O Ga O C O O O O", "tags": "101001111001011111000011000010001111110101010010000100011110101101010100221221221222211121211122222122112111212212211112111122121221112121111222111111111111111111111", "positions_angstrom": [[2.591, 5.16, 10.353], [8.64, 5.703, 7.535], [2.317, 9.819, 9.123], [5.654, 4.928, 6.726], [6.681, 10.021, 8.835], [6.122, 1.012, 9.093], [0.805, 6.071, 13.991], [2.541, 6.432, 11.387], [1.414, 4.734, 9.291], [6.353, 4.644, 8.172], [8.553, 8.902, 7.417], [8.475, 3.229, 11.922], [1.719, 0.686, 8.516], [8.444, 0.658, 12.018], [8.941, 5.997, 11.603], [9.483, 10.094, 11.365], [4.807, 0.83, 10.006], [0.515, 10.552, 11.716], [2.967, 1.622, 5.947], [2.766, 3.223, 5.636], [8.082, 9.222, 8.914], [2.188, 3.916, 8.005], [8.016, 7.778, 9.666], [1.664, 1.224, 11.489], [8.873, 7.211, 5.388], [7.969, 4.474, 8.382], [9.904, 9.843, 5.376], [2.728, 4.519, 6.59], [1.465, 6.031, 12.511], [0.227, 0.651, 5.917], [0.451, 7.987, 6.758], [4.494, 1.259, 5.454], [5.22, 3.399, 17.955], [9.204, 10.083, 9.75], [8.045, 4.507, 9.913], [2.93, 8.358, 9.331], [1.534, 1.586, 9.879], [6.552, 7.398, 11.661], [8.563, 2.838, 5.994], [3.195, 0.793, 11.967], [8.208, 5.837, 5.964], [7.207, 1.871, 9.959], [2.876, 1.287, 7.541], [5.984, 1.562, 12.214], [8.455, 3.114, 7.608], [5.592, 3.574, 5.86], [1.953, 6.711, 14.94], [9.53, 8.482, 6.204], [0.432, 0.506, 7.533], [6.58, 5.996, 5.917], [1.726, 0.815, 5.255], [2.027, 7.707, 10.523], [4.114, 5.325, 6.851], [0.811, 6.047, 8.544], [7.326, 1.817, 5.579], [8.153, 7.401, 11.252], [5.08, 9.516, 12.026], [4.77, 0.57, 11.602], [5.066, 8.006, 11.372], [1.43, 6.865, 7.292], [7.514, 1.9, 11.567], [1.761, 5.754, 6.141], [9.163, 4.473, 11.032], [0.116, 4.226, 10.252], [8.563, 4.352, 5.309], [3.979, 6.937, 12.01], [5.712, 1.647, 7.693], [4.488, 8.236, 9.84], [5.797, 2.002, 6.122], [9.045, 8.614, 11.906], [2.737, 7.598, 7.922], [9.898, 2.016, 5.613], [9.314, 3.447, 21.825], [10.787, 10.446, 23.21], [7.91, 8.74, 19.981], [10.789, 3.446, 23.21], [2.95, 8.696, 22.106], [6.498, 2.739, 15.11], [1.583, 5.194, 23.577], [4.063, 6.946, 21.822], [2.395, 0.352, 17.707], [6.784, 6.948, 21.628], [9.642, 1.697, 23.638], [4.391, 5.196, 23.636], [9.312, 6.949, 21.826], [3.616, 4.236, 13.98], [6.578, 3.444, 19.521], [4.081, 8.59, 18.215], [1.582, 8.697, 23.58], [4.586, 1.665, 15.885], [6.783, 10.446, 21.629], [6.522, 10.429, 19.52], [7.273, 7.489, 15.441], [1.412, 6.943, 19.538], [1.536, 3.445, 21.622], [6.831, 1.696, 23.585], [4.065, 3.446, 21.821], [9.642, 8.698, 23.638], [5.537, 3.445, 23.212], [10.639, 3.233, 17.827], [8.2, 1.698, 22.114], [4.39, 1.697, 23.635], [2.734, 6.922, 18.038], [9.88, 6.737, 14.06], [8.202, 5.197, 22.112], [7.864, 10.497, 17.992], [6.689, 6.878, 19.513], [1.298, 10.512, 19.482], [1.534, 10.445, 21.623], [7.943, 5.155, 20.006], [1.534, 6.947, 21.623], [9.643, 5.199, 23.637], [9.127, 8.828, 18.169], [8.198, 8.698, 22.115], [2.952, 5.195, 22.106], [5.404, 1.699, 19.806], [3.972, 5.099, 18.239], [4.005, 1.743, 18.343], [2.661, 5.205, 19.973], [5.534, 10.446, 23.213], [2.731, 8.838, 19.835], [7.904, 1.67, 19.96], [1.684, 2.356, 15.489], [0.974, 0.667, 16.178], [2.951, 1.697, 22.106], [10.788, 6.947, 23.209], [5.347, 6.837, 17.725], [6.832, 5.196, 23.582], [1.646, 9.817, 14.972], [5.535, 6.945, 23.212], [6.786, 3.446, 21.628], [9.159, 1.747, 18.243], [2.74, 3.426, 18.163], [5.41, 5.226, 19.693], [4.39, 8.696, 23.634], [5.449, 8.538, 19.655], [1.582, 1.697, 23.577], [10.708, 8.582, 19.445], [10.625, 1.71, 19.768], [2.696, 1.606, 19.962], [1.269, 3.488, 19.475], [4.062, 10.447, 21.822], [9.311, 10.447, 21.826], [6.83, 8.696, 23.587], [4.066, 4.984, 14.945], [4.167, 8.413, 16.039], [8.03, 3.479, 18.104], [5.612, 7.132, 15.843], [4.981, 10.419, 18.075], [8.965, 6.873, 15.622], [1.396, 2.515, 12.42], [2.535, 8.326, 15.243], [3.684, 4.834, 16.142], [10.415, 10.544, 17.888], [10.373, 3.58, 15.974], [9.028, 5.149, 18.278], [8.211, 6.906, 18.189], [9.407, 5.17, 16.43], [2.023, 3.245, 13.929], [10.668, 5.382, 19.242], [5.551, 2.21, 15.495], [9.906, 8.166, 16.545], [0.678, 4.463, 14.445], [4.958, 5.852, 14.633], [9.66, 1.803, 16.078]]}, "run_times": ["melt and quench of 2 cells with the learned potential PET-MAD, 64 runs (165 atoms): 2,053 to 5,381 s each on 4 vCPUs (AMD EPYC, Intel Xeon).", "r²SCAN relaxation, 126 runs (165 atoms): 139 to 1,157 s each on 16 vCPUs (AMD EPYC, Intel Xeon).", "HSE06 single point, 4 runs (165 atoms): 400 to 751 s each on 16 vCPUs (AMD EPYC, Intel Xeon)."]}